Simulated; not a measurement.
{"formula": "ZrBi", "space_group": "P4/nmm", "property": "electric field gradients and quadrupole couplings", "method": {"name": "r²SCAN+rVV10", "program": "dft", "known_error": "In our tests on 74 crystals, 83 quadrupole couplings of various elements lay typically 10% from the measured ones, and within 25% four times in five, though small ones can be far off."}, "notes": ["The gradients are for atoms at rest. Vzz is the tensor's principal value of largest size. A coupling is the size of eQVzz/h, for the isotope's tabulated quadrupole moment Q (Stone, IAEA, INDC(NDS)-0833, 2021, and for Bi arXiv:2503.19488). The gradients are calculated with harder PAW data than usual, which can change the gradients at elements other than Bi by about a tenth.", "Spin–orbit coupling is left out, which can move the gradients at and beside Bi. In our tests it moved some heavy elements' by next to nothing, and Bi's in Bi₂Se₃ by over half."], "caution": "Some of these results are doubtful; see the notes after them.", "values": {"sites": {"Zr": {"Vzz_1e21_V_per_m2": 4.61, "asymmetry": 0.0, "isotope": "91Zr", "quadrupole_coupling_size_MHz": 19.6, "highest_NQR_line_MHz": 5.88}, "Bi": {"Vzz_1e21_V_per_m2": 0.06, "asymmetry": 0.0, "Vzz_axis": "along c (towards a neighbouring Zr)", "isotope": "209Bi", "quadrupole_coupling_size_MHz": 0.616, "highest_NQR_line_MHz": 0.103}}}, "structure": {"origin_choice": 2, "cell": {"a": 3.991, "c": 6.373}, "sites": [["Zr", "2c", 0.25, 0.25, 0.1551], ["Bi", "2c", 0.25, 0.25, 0.6798]], "relaxed_in": "r²SCAN+rVV10", "starting_structure": "a calculated one from the Alexandria database"}, "ground_state": {"method": "r²SCAN+rVV10", "program": "dft", "energy_above_hull_meV_per_atom": 54, "magnetic_order": "none"}, "notes_on_the_results": {"notes": ["At Bi, a coarser mesh of k-points changes the gradient by 46%.", "By Löwdin's projections, Bi's p orbital along the axis of Vzz holds 1.23 electrons, and the two across it 1.18 each on average. These counts move charge from anions to cations, so they compare only between sites with like neighbours, and to about 0.03 electron. In our tests an imbalance of under 0.2 electron followed the gradient poorly.", "At Zr, a coarser mesh of k-points may change the gradient by up to a quarter, or by 0.04 × 10²¹ V/m² where it is small.", "The remaining notes are on the crystal's structure and ground state.", "The crystal lies 54 meV per atom above another structure of this formula, a measured one (COD 8100032) in space group Cmcm."]}, "run_times": {"this_property": ["r²SCAN+rVV10 single point with electric field gradients, 2 runs (4 atoms, 800 eV cutoff): 10 s (3,872 k-points) and 29 s (9,600 k-points) on 16 vCPUs.", "r²SCAN+rVV10 single point (4 atoms, 2,016 k-points): 32 s on 4 vCPUs (Intel Xeon).", "Together these used 13 vCPU-minutes."]}}